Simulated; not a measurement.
{"formula": "Cr3Ga", "space_group": "Pm-3n", "property": "electric field gradients and quadrupole couplings", "method": {"name": "r²SCAN", "program": "dft", "known_error": "In our tests on 74 crystals, none a known magnet or with a U, 83 quadrupole couplings lay typically 10% from the measured ones, but small ones can be far off, and in four salts with nearly degenerate d orbitals Fe's Mössbauer splittings were mostly 1.6 to 3 times too large."}, "notes": ["The gradients are for atoms at rest. Vzz is the tensor's principal value of largest size. A coupling is the size of eQVzz/h, for the isotope's tabulated quadrupole moment Q (Stone, IAEA, INDC(NDS)-0833, 2021).", "The gradients are those of the magnetic state, whose order, uneven filling of the orbitals or slight distortion can give a site a gradient or an asymmetry that the structure's symmetry forbids. Where it makes a site's atoms differ, the largest is given. An NQR line leaves out the hyperfine field of that order, which would split it.", "The remaining notes are on the crystal's structure and ground state.", "r²SCAN puts the magnetic metals Cr, Fe and Co too low in energy beside many of their compounds, so one that has been made can seem unstable, most of all where that element is among its competing phases.", "r²SCAN can give a metal moments that are too large, or that the real one lacks, and can choose the wrong order.", "r²SCAN's large moments on Cr made several metals' volumes over 5% too large in our tests."], "caution": "Some of these results are doubtful; see the notes after them.", "values": {"sites": {"Cr": {"Vzz_1e21_V_per_m2": -0.74, "asymmetry": 0.38, "Vzz_axis": "at 62° to its shortest bond (to Cr)", "isotope": "53Cr", "quadrupole_coupling_size_MHz": 2.68, "highest_NQR_line_MHz": 1.37}, "Ga": {"Vzz_1e21_V_per_m2": 2.64, "asymmetry": 0.0, "isotope": "69Ga", "quadrupole_coupling_size_MHz": 10.9, "highest_NQR_line_MHz": 5.45}}}, "structure": {"cell": {"a": 4.859}, "sites": [["Cr", "6c", 0.25, 0, 0.5], ["Ga", "2a", 0, 0, 0]], "relaxed_in": "r²SCAN", "starting_structure": "a measured one from the Crystallography Open Database"}, "ground_state": {"method": "r²SCAN", "program": "dft", "energy_above_hull_meV_per_atom": 66, "magnetic_order": "antiferromagnetic"}, "notes_on_the_results": {"notes": ["By Löwdin's projections, Cr's d orbitals hold 5.02 electrons, and dxy + dx²−y² − (dxz + dyz)/2 − dz² is 0.00, with z along the axis of Vzz. These counts move charge from anions to cations, so they compare only between sites with like neighbours, and to about 0.03 electron. A positive imbalance makes Vzz more positive, but uneven p orbitals, which aren't counted, often outweigh it.", "At Ga, a coarser mesh of k-points may change the gradient by up to a quarter, or by 0.04 × 10²¹ V/m² where it is small.", "The remaining notes are on the crystal's structure and ground state.", "Its volume ends 14% larger than in the measured structure from which it began, which is beyond the usual error.", "In its magnetic order, a distortion strains the crystal by up to 0.2% and shifts atoms by up to 0.09 Å, which is averaged out in the structure that is given."]}, "run_times": {"this_property": ["r²SCAN single point with electric field gradients, 2 runs (8 atoms, spin-polarised): 50 s (2,048 k-points) and 79 s (3,456 k-points) on 16 vCPUs (AMD EPYC).", "r²SCAN single point (8 atoms, 686 k-points, spin-polarised): 90 s on 4 vCPUs (AMD EPYC).", "Together these used 40 vCPU-minutes."]}}